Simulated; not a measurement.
{"formula": "Cr2MnSnN", "space_group": "P4/mmm", "property": "electric field gradients and quadrupole couplings", "method": {"name": "r²SCAN", "program": "dft", "known_error": "In our tests on 74 crystals, none a known magnet or with a U, 83 quadrupole couplings lay typically 10% from the measured ones, but small ones can be far off, and in four salts with nearly degenerate d orbitals Fe's Mössbauer splittings were mostly 1.6 to 3 times too large."}, "notes": ["The gradients are for atoms at rest. Vzz is the tensor's principal value of largest size. A coupling is the size of eQVzz/h, for the isotope's tabulated quadrupole moment Q (Stone, IAEA, INDC(NDS)-0833, 2021).", "Spin–orbit coupling is left out, which can move the gradients at and beside Sn. In our tests it moved some heavy elements' by next to nothing, and Bi's in Bi₂Se₃ by over half.", "The remaining notes are on the crystal's structure and ground state.", "r²SCAN can give a metal moments that are too large, or that the real one lacks, and can choose the wrong order.", "r²SCAN's large moments on Cr made several metals' volumes over 5% too large in our tests.", "r²SCAN puts the magnetic metals Cr, Fe and Co too low in energy beside many of their compounds, so this crystal's energy above the hull may be too high."], "caution": "Some of these results are doubtful; see the notes after them.", "structure": {"cell": {"a": 4.135, "c": 4.065}, "sites": [["Cr", "2e", 0, 0.5, 0.5], ["Mn", "1a", 0, 0, 0], ["Sn", "1c", 0.5, 0.5, 0], ["N", "1b", 0, 0, 0.5]], "relaxed_in": "r²SCAN", "starting_structure": "a calculated one from the Alexandria database"}, "values": {"sites": {"Cr": {"Vzz_1e21_V_per_m2": -5.38, "asymmetry": 0.16, "isotope": "53Cr", "quadrupole_coupling_size_MHz": 19.5, "highest_NQR_line_MHz": 9.79}, "Mn": {"Vzz_1e21_V_per_m2": -8.13, "asymmetry": 0.21, "Vzz_axis": "along c (towards a neighbouring N)", "isotope": "55Mn", "quadrupole_coupling_size_MHz": 64.9, "highest_NQR_line_MHz": 19.3}, "Sn": {"Vzz_1e21_V_per_m2": -1.65, "asymmetry": 0.08}, "N": {"Vzz_1e21_V_per_m2": 0.82, "asymmetry": 0.75, "isotope": "14N", "quadrupole_coupling_size_MHz": 0.406, "highest_NQR_line_MHz": 0.38}}}, "ground_state": {"method": "r²SCAN", "program": "dft", "energy_above_hull_meV_per_atom": 84, "magnetic_order": "antiferromagnetic"}, "notes_on_the_results": {"notes": ["By Löwdin's projections, Mn's d orbitals hold 5.55 electrons, and dxy + dx²−y² − (dxz + dyz)/2 − dz² is +0.02, with z along the axis of Vzz. These counts move charge from anions to cations, so they compare only between sites with like neighbours, and to about 0.03 electron. A positive imbalance makes Vzz more positive, but uneven p orbitals, which aren't counted, often outweigh it.", "At Cr, Sn and N, a coarser mesh of k-points may change the gradient by up to a quarter, or by 0.04 × 10²¹ V/m² where it is small.", "The gradients are those of the magnetic state, whose order, uneven filling of the orbitals or slight distortion can give a site a gradient or an asymmetry that the structure's symmetry forbids. Where it makes a site's atoms differ, the largest is given. Vzz runs from −5.38 to −4.73 at Cr. An NQR line leaves out the hyperfine field of that order, which would split it.", "The remaining notes are on the crystal's structure and ground state.", "In its magnetic order, a distortion strains the crystal by up to 0.5% and shifts atoms by up to 0.10 Å, which is averaged out in the structure that is given."]}, "run_times": {"this_property": ["r²SCAN single point with electric field gradients, 2 runs (10 atoms, spin-polarised): 57 s (1,280 k-points) and 95 s (2,744 k-points) on 16 vCPUs (AMD EPYC).", "r²SCAN single point (10 atoms, 648 k-points, spin-polarised): 54 s on 16 vCPUs (Intel Xeon).", "Together these used 55 vCPU-minutes."]}}